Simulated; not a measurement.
{"material": "amorphous Si₈₅Mg₁₅ oxynitride with 50% N", "nominal_atomic_percent": {"Mg": 6.05, "N": 29.84, "O": 29.84, "Si": 34.27}, "how_its_cells_were_made": "The learned potential PET-MAD-S 1.6 cooled 6 melts of about 100 atoms (starting temperature 3900 to 4100 K) at 86 to 91 K/ps, with its pressure corrected to DFT's, to 45% of their starting temperature, and then to 300 K in a few ps. VASP, in r²SCAN+rVV10 without spin, then relaxed each glass's atoms and volume at 0 K. Springs kept the hot anions from pairing. So fast a quench leaves more disorder than a real glass has, and the composition may really crystallise or unmix.", "cell": "Number 5 of 6. One cell's values scatter about the glass's.", "atoms_in_the_cell": {"Mg": 6, "N": 30, "O": 29, "Si": 34}, "structure": {"method": "A learned potential's quench, last relaxed in r²SCAN+rVV10 by our DFT code.", "cubic_cell_side_angstrom": 10.75, "positions_angstrom": {"Mg": [[7.82, 10.26, 2.53], [6.17, 3.48, 7.83], [4.73, 10.45, 9.72], [5.8, 1.68, 5.25], [5.82, 4.73, 1.16], [3.54, 7.46, 6.36]], "N": [[5.88, 1.53, 9.21], [8.42, 10.47, 8.65], [9.77, 3.11, 5.85], [2.38, 8.34, 4.88], [1.33, 0.69, 3.72], [9.39, 5.67, 6.61], [7.3, 1.78, 6.94], [5.12, 10.55, 5.58], [0.55, 4.34, 7.97], [9.71, 0.28, 6.28], [8.89, 8.04, 7.85], [3.45, 9.25, 7.61], [5.96, 8.54, 3.65], [10.23, 8.2, 5.56], [0.33, 6.68, 8.87], [7.41, 7.58, 10.07], [5.53, 2.7, 1.14], [10.24, 1.91, 8.08], [9.54, 10.1, 3.59], [10.45, 8.69, 10.27], [2.62, 0.15, 9.7], [5.43, 4.31, 9.61], [1.74, 6.5, 6.56], [0.59, 9.66, 7.94], [6.17, 9.77, 8.21], [6.25, 0.62, 3.22], [3.53, 7.33, 2.56], [7.78, 4.9, 0.93], [3.71, 10.07, 3.08], [5.47, 7.91, 6.35]], "O": [[5.93, 3.12, 3.75], [10.19, 3.81, 1.96], [1.23, 9.0, 2.6], [5.57, 5.75, 3.71], [2.74, 1.32, 1.43], [7.74, 7.01, 5.28], [1.09, 2.47, 10.4], [7.84, 4.52, 4.59], [5.37, 9.26, 0.31], [8.73, 5.26, 9.2], [2.96, 5.46, 8.78], [10.37, 0.44, 9.87], [4.76, 6.99, 9.8], [5.65, 4.14, 6.06], [1.62, 2.29, 6.21], [8.4, 10.04, 0.76], [0.09, 0.09, 1.4], [5.88, 6.85, 1.42], [9.18, 2.78, 10.58], [7.99, 2.42, 2.2], [3.69, 5.3, 0.68], [1.22, 3.42, 3.92], [1.56, 5.41, 2.38], [3.56, 2.58, 10.05], [10.29, 5.3, 4.14], [3.37, 1.93, 4.07], [9.83, 6.36, 0.56], [1.76, 7.04, 0.44], [7.77, 9.42, 5.51]], "Si": [[6.64, 8.22, 5.23], [2.45, 1.56, 10.6], [5.22, 10.18, 3.91], [0.29, 10.34, 2.93], [2.89, 0.78, 2.93], [10.39, 2.08, 9.85], [6.37, 2.13, 2.44], [5.19, 2.69, 10.26], [9.36, 9.75, 5.19], [7.64, 8.87, 8.77], [8.32, 6.08, 10.61], [9.29, 4.64, 5.25], [0.35, 2.96, 6.98], [1.61, 5.72, 7.99], [2.24, 9.99, 8.4], [6.96, 0.63, 8.28], [1.79, 2.09, 4.58], [10.44, 8.34, 8.58], [9.89, 10.12, 0.31], [9.93, 5.4, 8.18], [5.84, 7.78, 0.02], [1.08, 7.66, 5.57], [0.27, 7.16, 10.65], [8.97, 7.28, 6.3], [6.21, 4.5, 4.61], [5.01, 9.47, 6.9], [2.66, 6.25, 1.55], [8.73, 3.55, 1.25], [0.42, 4.48, 3.03], [2.69, 8.7, 3.29], [10.02, 0.13, 8.03], [8.91, 1.77, 6.47], [4.23, 5.46, 9.81], [5.23, 7.17, 2.89]]}}, "density": {"method": "The volume that VASP's r²SCAN+rVV10 gave after the learned potential's quench.", "known_error": "It was 4% from the measured density (root mean square) in 45 oxide glasses and dense films.", "g_per_cm3": 2.65}, "thermal_conductivity": {"method": "Calculated by the harmonic theory of Allen and Feldman, in r²SCAN+rVV10 without spin, by our plane-wave PAW DFT code. That relaxed the cell's atoms again at its volume, to 0.003 eV/Å, and found its force constants by perturbation theory, at 500 eV and Γ. They were interpolated to 4×4×4 wavevectors, with the long-ranged forces of the Born charges. A mode's diffusivity sums its couplings to the others by the heat flux, and we gave that sum's delta function a Gaussian's standard deviation of 1.6 meV, which is four spacings of the lower half of the modes. The modes have Bose–Einstein statistics, and the structure is frozen at every temperature. Anharmonicity, the long free paths of sound waves, any electrons' heat and a film's interfaces are left out.", "known_error": "It usually reads low, and it failed its check on films. For about 55 bulk oxide glasses at room temperature, it gave a median 0.8 of the measured value, and 0.65 to 1.1 for eight in ten. About a quarter of those were measured as diffusivities, which we multiplied by our own heat capacities. For 19 oxide and nitride films the median was 0.8 too, but that range was 0.5 to 1.6, and it predicted the changes between one laboratory's films no better than assuming none. In–Zn and In–Ga–Zn oxides read 0.45 to 0.75, and no oxide of Hf or Zr could be checked. Other temperatures are nearly unchecked, and the cold values can be much lower still, as Si₃N₄'s was at 100 K.", "at_300_k_w_per_m_k": 1.1, "along_x_y_and_z_at_300_k_w_per_m_k": [1.11, 1.08, 1.12], "by_temperature_w_per_m_k": {"100 K": 0.452, "150 K": 0.693, "200 K": 0.871, "250 K": 1.0, "300 K": 1.1, "400 K": 1.23, "500 K": 1.31, "600 K": 1.36}}, "dielectric_response": {"method": "Perturbation theory in r²SCAN+rVV10 by our DFT code, on a shifted 2×2×2 mesh, with the ions' part from the harmonic modes at Γ. One soft mode can dominate that part in a cell.", "known_error": "These weren't themselves checked against measurements. In 356 oxide cells both constants were a median 2% above those of a method in VASP, whose static constant erred by about 25% against measured oxides. That one was 1.6 to 1.8 times too high for five of nine films with much La or Zr, and only 0.4 to 0.6 of the four highest measured constants, those of Nb₂O₅, SrTa₂O₆, LaLuO₃ and a bismuth borate.", "electronic_dielectric_constant": 3.1, "static_dielectric_constant": 7.53, "mean_born_charges_e": {"Mg": 1.98, "N": -2.22, "O": -1.87, "Si": 3.2}}, "run_times": ["r²SCAN+rVV10 relaxation, perturbation theory with a field and Allen–Feldman sums in our DFT code (99 atoms): 363 s on 16 vCPUs (AMD EPYC)."]}